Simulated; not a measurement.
{"series": "Guests put into the same voids of amorphous Pd₇₈Cu₆Si₁₆, in which only the guest changes", "guest": "Tl", "host": "amorphous Pd₇₈Cu₆Si₁₆", "what": "One extra Tl atom, put in turn into each cell's roomiest void and the roomiest that lies 4.5 Å or more from that, and the lowest way that was found out of the place in which it comes to rest. That can be the site of a host atom, which it has pushed away. These are single hops, often uphill or with neighbours moving too, and not a path across the film.", "method": "Plane-wave PAW DFT in our DFT code, in neutral cells at the host's own lattice, with a Gaussian smearing of 0.1 eV and no vibrational terms. r²SCAN relaxed the atoms to about 0.025 eV/Å, and ran climbing-image elastic bands to 0.06, at the one k-point (¼, ¼, ¼) and without the program's default test that a top has only one unstable direction. Its energies are single points with a search for lower electronic states, on a shifted 2×2×2 mesh, with a smooth cutoff centred on 510 eV, and are extrapolated to no smearing. PBEsol and RPBE have the same structures, scaled to the host's volume in that functional, with no relaxation or search of their own, so a very low barrier can come out negative. They start from r²SCAN's state, or for a foreign guest from V to Ni afresh, with a moment on it.", "search": "The learned potential PET-MAD-S 1.6 let the guest fall, up to six times, to any lower state that it found within 2 Å or behind a barrier under 0.3 eV. It then pulled it in up to 16 directions until it rested in a well 2 Å or more away, and relaxed up to six of those paths. r²SCAN ran up to four of the lowest. From r²SCAN's start, the learned potential PET-MAD then made bands to up to 32 points around the guest, and r²SCAN ran up to three of the lowest. Where r²SCAN met a lower start, both searches proposed again from there, for up to six rounds in all. r²SCAN's lowest band from the last start that moves the guest 1.8 Å or more is given, with any that ends in a well preferred.", "definitions": "The solution energy is the cell's with the guest, less the host's and that of an atom of the guest's element. Where the host relaxed to a lower state once the guest was taken out, that state is the reference (host_settled_by_eV). The barrier is the path's top over its start, and the top over the element is the sum of those two. Any settling of the glass along the path counts in its top and end. An element's reference is its crystal, relaxed in each functional: hexagonal close-packed Tl. A rate is (kT/h) exp(−barrier/kT), with that prefactor assumed, for a guest that is already at the start. It ignores the hop back, and so is no rate of diffusion. Neighbours lie within 0.45 Å of the sum of the two covalent radii. Charges and volumes are Bader's, and are null where the program warned of unstable basins at or beside the guest, and for Be, whose charges proved erratic. Moments are Hirshfeld's, and in a host that is otherwise no magnet a small one on the cell alone may be an artefact. atoms_near lists those within 3.6 Å of the guest, by their x, y and z from it in Å. band is at the one k-point, and gives each image's distance of the guest from its start in Å, and its energy in eV. Of the other bands, an unfinished one was usually stopped as too high, so its top is no saddle, and one to no well ends under 0.05 eV below its top. band's_warnings are the program's own codes. estimated_change_at_a_relaxed_volume_eV comes from the pressures and the bulk modulus, and isn't included in any value.", "lab_check": "This missed its check. In 16 scored cases in Pd–Cu–Si and Fe–Ni–B glasses, the main method's mean barrier was on average 58% from the measured activation energy of diffusion (as tabulated by Faupel et al., Rev. Mod. Phys., 2003), and too low in all, where our mark was 25%. So these single hops' barriers and rates shouldn't be taken for those of long-range diffusion. Changes between guests in one glass were off by a mean of 0.84 eV, or 95% of their measured size, and 29 of the 45 over 0.3 eV had the right sign. No solution energy was checked.", "known_errors": "Sites differ, so in nitrides and carbides a case's mean solution energy has a standard error of about 0.24 eV (34% of its typical size), and its mean barrier one of 0.23 eV (18%). In other hosts those are 0.16 eV (26%) and 0.18 eV (16%). A missed path leaves a barrier too high, and a missed site leaves a solution energy too high and usually its barrier too low. A settling of the glass that no run exposed counts as binding, and leaves a solution energy too low. The later rounds of the search lowered the first round's top by over 0.1 eV in 161 of 791 voids. In 5% of hops the motion across the top is chiefly the host's, so the barrier of the guest's own step may differ. In 15 cases, a search twice as hard from another seed moved 90 solution energies by a mean of 0.24 eV (31% of their mean size): 22 down and 14 up by over 0.1 eV, and at worst by 2.0. It moved 88 barriers by a mean of 0.29 eV (22% of their mean size): 22 down and 24 up by over 0.1 eV, and at worst by 2.5. It moved those 15 cases' mean barriers by a mean of 0.16 eV (12% of their mean size). Going from the one k-point to the mesh moved 1309 barriers of voids and vacancies by a mean of 0.05 eV (5% of their mean size), and a 3×3×3 mesh then moved 16 voids' barriers by a mean of 0.02 eV (1% of their mean size). VASP's r²SCAN, on the same structures, differed from 23 barriers by a mean of 0.005 eV (0.5% of their mean size). The test of a top's order left 13 voids' barriers unchanged, 12 of them in metallic glasses. Three more, in trial cells of nitrides, gave no comparison, as the repeat found a lower start. No larger cell was tried.", "the_host": {"cells": "3 periodic cells with no surface, chosen from four or five for a low energy and no strong Bragg peak, though so small a cell can be partly ordered or demixed. Learned potentials quenched them from the melt (NEP89, under 1 GPa, at about 2 and 30 K/ps). The learned PET-MAD-S 1.6 annealed each briefly and kept whichever of 480 or more local disturbances, swaps of unlike atoms among them, lowered it, and r²SCAN relaxed it to about zero stress. Such a glass can still settle further, and a deposited film can be more porous, less pure or crystalline.", "atoms_in_a_cell": {"Cu": 6, "Pd": 78, "Si": 16}, "in_r²SCAN_without_spin": {"density_g_cm3": 10.33, "one_cell's_rough_bulk_modulus_GPa": 170, "states_at_the_Fermi_level_per_eV_and_atom": 0.42, "mean_Bader_charges_e": {"Cu": 0.23, "Pd": -0.25, "Si": 1.13}}}, "over_the_voids": {"solution_energy_eV": {"count": 6, "mean": {"r²SCAN": 0.19, "PBEsol": 0.15, "RPBE": 0.38}, "r²SCAN's_range": [-0.37, 0.72], "r²SCAN's_standard_error": 0.15, "methods'_agreement_beyond_0.05_eV": {"on_each_member's_sign": {"agree": 5, "disagree": 0, "too_close_to_tell": 1}, "on_each_pair's_order": {"agree": 14, "disagree": 0, "too_close_to_tell": 1}}}, "barrier_eV": {"count": 6, "mean": {"r²SCAN": 0.95, "PBEsol": 1.0, "RPBE": 0.9}, "r²SCAN's_range": [0.56, 1.62], "r²SCAN's_standard_error": 0.15, "methods'_agreement_beyond_0.05_eV": {"on_each_member's_sign": {"agree": 6, "disagree": 0}, "on_each_pair's_order": {"agree": 13, "disagree": 1, "too_close_to_tell": 1}}}, "top_over_the_element_eV": {"count": 6, "mean": {"r²SCAN": 1.14, "PBEsol": 1.15, "RPBE": 1.29}, "r²SCAN's_range": [0.9, 1.7], "r²SCAN's_standard_error": 0.12, "methods'_agreement_beyond_0.05_eV": {"on_each_member's_sign": {"agree": 6, "disagree": 0}, "on_each_pair's_order": {"agree": 10, "disagree": 3, "too_close_to_tell": 2}}}}, "voids": [{"cell": 1, "took_the_site_of_a_host_atom": "Pd", "solution_energy_eV": {"r²SCAN": -0.37, "PBEsol": -0.46, "RPBE": -0.14}, "barrier_eV": {"r²SCAN": 1.62, "PBEsol": 1.67, "RPBE": 1.5}, "top_over_the_element_eV": {"r²SCAN": 1.25, "PBEsol": 1.21, "RPBE": 1.36}, "end_over_start_eV": {"r²SCAN": 0.4, "PBEsol": 0.31, "RPBE": 0.35}, "log10_of_the_hop's_rate_per_s": {"100 °C": {"r²SCAN": -9.0, "PBEsol": -9.7, "RPBE": -7.4, "spread": 2.3}, "400 °C": {"r²SCAN": 1.0, "PBEsol": 0.6, "RPBE": 1.9, "spread": 1.3}}, "in_r²SCAN": {"start's_distance_from_the_void_Å": 2.8, "at_the_start": {"neighbours": {"Cu": {"count": 1, "shortest_Å": 2.88, "mean_Å": 2.88}, "Pd": {"count": 11, "shortest_Å": 2.67, "mean_Å": 2.86}}, "charge_e": 0.42, "volume_Å³": 17.5, "moment_μB": 0.0, "atoms_near": "Pd -0.58 -2.40 -1.01; Pd 1.69 -0.90 -1.89; Pd -0.17 2.40 1.21; Pd -2.10 0.36 1.84; Pd 0.23 -2.32 1.65; Pd 2.63 -0.81 0.85; Pd -1.79 2.06 -0.93; Cu 2.24 1.69 0.68; Pd -2.74 -0.62 -0.67; Pd 0.93 0.32 2.77; Pd 0.98 2.35 -1.51; Pd -0.52 0.72 -3.06; Si -0.45 -1.66 -3.15"}, "host_atoms_displaced_over_1_Å_at_the_start": {"Cu": 1, "Pd": 2}, "rise_in_the_cell's_pressure_on_insertion_GPa": 2.38, "estimated_change_at_a_relaxed_volume_eV": {"solution_energy": -0.15, "barrier": -0.14}, "at_the_top": {"neighbours": {"Cu": {"count": 1, "shortest_Å": 2.64, "mean_Å": 2.64}, "Pd": {"count": 8, "shortest_Å": 2.67, "mean_Å": 2.85}}, "charge_e": 0.41, "volume_Å³": 18.8, "moment_μB": 0.0, "atoms_near": "Cu 1.81 1.73 0.84; Pd 1.13 -0.89 -2.25; Pd -0.70 2.32 1.23; Pd -1.08 -2.27 -1.06; Pd 0.96 -2.06 1.57; Pd -1.68 -1.57 1.53; Pd 0.33 2.38 -1.47; Pd 0.72 0.61 2.93; Pd -2.39 2.00 -0.84; Pd 2.86 1.05 -1.34; Pd -1.12 0.73 -3.11; Pd -3.30 -0.66 -0.57; Pd -3.00 0.71 1.72"}, "moving_most_across_the_top": "Pd, 2.8 Å from the guest", "at_the_end": {"neighbours": {"Cu": {"count": 3, "shortest_Å": 2.69, "mean_Å": 2.91}, "Pd": {"count": 10, "shortest_Å": 2.79, "mean_Å": 2.86}}, "charge_e": 0.37, "volume_Å³": 17.7, "moment_μB": 0.0}, "jump_Å": 2.87, "neighbours_left_behind": 7, "other_atoms_that_moved_over_1_Å": ["Pd 3.0", "Pd 2.9"], "band": [[0.0, 0.0], [0.0, 0.02], [0.3, 0.56], [0.4, 1.15], [0.6, 1.5], [1.1, 1.32], [1.8, 1.33], [2.6, 1.1], [2.8, 0.94], [2.9, 0.45], [2.9, 0.3]], "other_bands'_tops_eV": ["1.91", "0.81 (to no well)", "2.37 (unfinished)", "2.75 (unfinished)"], "moved_with_spin": false, "rise_in_the_cell's_pressure_from_start_to_top_GPa": 0.92}}, {"cell": 1, "solution_energy_eV": {"r²SCAN": 0.41, "PBEsol": 0.48, "RPBE": 0.51}, "barrier_eV": {"r²SCAN": 0.56, "RPBE": 0.51}, "top_over_the_element_eV": {"r²SCAN": 0.97, "PBEsol": 1.11, "RPBE": 1.03}, "end_over_start_eV": {"r²SCAN": 0.44, "PBEsol": 0.47, "RPBE": 0.42}, "log10_of_the_hop's_rate_per_s": {"100 °C": {"r²SCAN": 5.3, "PBEsol": 4.4, "RPBE": 5.9, "spread": 1.5}, "400 °C": {"r²SCAN": 9.0, "PBEsol": 8.5, "RPBE": 9.3, "spread": 0.8}}, "in_r²SCAN": {"start's_distance_from_the_void_Å": 2.6, "at_the_start": {"neighbours": {"Cu": {"count": 1, "shortest_Å": 2.63, "mean_Å": 2.63}, "Pd": {"count": 9, "shortest_Å": 2.67, "mean_Å": 2.82}}, "charge_e": 0.38, "volume_Å³": 17.9, "moment_μB": 0.0, "atoms_near": "Cu -0.41 2.56 0.41; Pd 0.98 1.02 2.27; Pd 0.57 1.79 -1.90; Pd 0.58 -2.63 -0.07; Pd -2.08 -1.11 -1.43; Pd 0.65 -0.90 -2.54; Pd -2.55 0.66 1.05; Pd 2.68 -0.90 -0.25; Pd -1.92 -1.92 1.30; Si 0.20 -1.95 2.43; Pd -2.18 1.76 -1.45; Pd -1.26 -0.09 3.35"}, "host_atoms_displaced_over_1_Å_at_the_start": {"Pd": 3, "Si": 1}, "rise_in_the_cell's_pressure_on_insertion_GPa": 3.21, "estimated_change_at_a_relaxed_volume_eV": {"solution_energy": -0.27, "barrier": -0.03}, "at_the_top": {"neighbours": {"Cu": {"count": 1, "shortest_Å": 3.15, "mean_Å": 3.15}, "Pd": {"count": 8, "shortest_Å": 2.59, "mean_Å": 2.71}}, "charge_e": 0.43, "volume_Å³": 17.5, "moment_μB": 0.0, "atoms_near": "Pd -1.54 2.07 -0.11; Pd 2.22 0.97 0.95; Pd -1.55 -2.09 -0.04; Pd 1.98 -1.56 -0.81; Pd 0.54 1.79 -2.01; Pd -2.03 -0.11 -1.92; Pd 1.15 -1.85 1.83; Pd -1.42 0.48 2.44; Cu 0.27 2.47 1.92; Pd 0.31 -0.92 -3.21; Si 0.57 -3.35 0.15"}, "moving_most_across_the_top": "the guest", "at_the_end": {"neighbours": {"Pd": {"count": 9, "shortest_Å": 2.6, "mean_Å": 2.76}}, "charge_e": 0.43, "volume_Å³": 17.3, "moment_μB": 0.0}, "jump_Å": 2.21, "neighbours_left_behind": 4, "other_atoms_that_moved_over_1_Å": ["Pd 1.8", "Si 1.4", "Pd 1.3", "Pd 1.1", "Pd 1.1", "Pd 1.1", "Pd 1.0"], "band": [[0.0, 0.0], [0.3, 0.18], [0.5, 0.3], [0.7, 0.32], [0.7, 0.23], [0.8, 0.22], [1.1, 0.27], [1.4, 0.46], [1.8, 0.55], [2.1, 0.48], [2.2, 0.37]], "other_bands'_tops_eV": ["0.55", "0.55", "0.82", "0.91", "0.81 (unfinished)", "1.04 (unfinished)"], "moved_with_spin": false, "rise_in_the_cell's_pressure_from_start_to_top_GPa": 0.17}}, {"cell": 2, "solution_energy_eV": {"r²SCAN": 0.24, "PBEsol": 0.2, "RPBE": 0.42}, "barrier_eV": {"r²SCAN": 0.74, "PBEsol": 0.83, "RPBE": 0.77}, "top_over_the_element_eV": {"r²SCAN": 0.98, "PBEsol": 1.02, "RPBE": 1.19}, "end_over_start_eV": {"r²SCAN": 0.56, "PBEsol": 0.53, "RPBE": 0.49}, "log10_of_the_hop's_rate_per_s": {"100 °C": {"r²SCAN": 2.9, "PBEsol": 1.7, "RPBE": 2.6, "spread": 1.2}, "400 °C": {"r²SCAN": 7.6, "PBEsol": 6.9, "RPBE": 7.4, "spread": 0.7}}, "in_r²SCAN": {"start's_distance_from_the_void_Å": 1.6, "at_the_start": {"neighbours": {"Pd": {"count": 10, "shortest_Å": 2.66, "mean_Å": 2.9}}, "charge_e": 0.46, "volume_Å³": 18.2, "moment_μB": 0.0, "atoms_near": "Pd 2.14 -1.14 -1.09; Pd -1.31 1.44 -1.81; Pd -0.04 1.62 2.21; Pd 0.98 -1.79 1.86; Pd 2.41 0.50 1.39; Pd -2.16 -1.30 -1.50; Pd 0.18 2.95 -0.17; Pd -1.55 -2.44 0.85; Si -2.69 -0.46 1.27; Pd -2.50 1.87 0.73; Pd 1.02 0.33 -3.03; Cu 0.78 -3.21 -0.19; Pd 2.91 1.49 -1.20; Pd -1.25 -0.71 3.17"}, "host_atoms_displaced_over_1_Å_at_the_start": {"Pd": 4, "Si": 1}, "rise_in_the_cell's_pressure_on_insertion_GPa": 2.84, "estimated_change_at_a_relaxed_volume_eV": {"solution_energy": -0.22, "barrier": -0.05}, "at_the_top": {"neighbours": {"Pd": {"count": 9, "shortest_Å": 2.59, "mean_Å": 2.77}}, "charge_e": 0.46, "volume_Å³": 17.5, "moment_μB": 0.0, "atoms_near": "Pd -0.29 -2.50 -0.63; Pd 1.65 -0.01 2.01; Pd 2.25 0.92 -0.99; Pd -1.27 0.60 2.22; Pd 0.03 -0.45 -2.66; Pd -2.39 0.52 -1.15; Pd -1.10 2.55 0.11; Pd 0.00 -2.27 2.19; Pd 0.20 2.23 -2.27; Si -3.07 -0.79 1.04; Si 1.40 3.04 -0.26"}, "moving_most_across_the_top": "Pd, 2.6 Å from the guest", "at_the_end": {"neighbours": {"Pd": {"count": 9, "shortest_Å": 2.61, "mean_Å": 2.81}}, "charge_e": 0.46, "volume_Å³": 17.6, "moment_μB": 0.0}, "jump_Å": 2.35, "neighbours_left_behind": 5, "other_atoms_that_moved_over_1_Å": ["Pd 2.3", "Si 2.0", "Pd 1.3", "Pd 1.2", "Pd 1.1"], "band": [[0.0, 0.0], [0.4, 0.15], [0.9, 0.39], [1.0, 0.52], [1.1], [1.4, 0.41], [1.9, 0.25], [2.0, 0.37], [2.2, 0.52], [2.4, 0.6], [2.4, 0.45]], "band's_warnings": ["neb_end_point"], "other_bands'_tops_eV": ["0.74", "0.85", "1.14", "0.85 (unfinished)", "1.47 (unfinished)"], "moved_with_spin": false, "rise_in_the_cell's_pressure_from_start_to_top_GPa": 0.28}}, {"cell": 2, "took_the_site_of_a_host_atom": "Pd", "solution_energy_eV": {"r²SCAN": 0.72, "PBEsol": 0.58, "RPBE": 0.87}, "barrier_eV": {"r²SCAN": 0.99, "PBEsol": 1.01, "RPBE": 1.07}, "top_over_the_element_eV": {"r²SCAN": 1.7, "PBEsol": 1.59, "RPBE": 1.94}, "end_over_start_eV": {"PBEsol": -0.65, "RPBE": -0.58}, "log10_of_the_hop's_rate_per_s": {"100 °C": {"r²SCAN": -0.4, "PBEsol": -0.8, "RPBE": -1.5, "spread": 1.1}, "400 °C": {"r²SCAN": 5.8, "PBEsol": 5.6, "RPBE": 5.2, "spread": 0.6}}, "in_r²SCAN": {"start's_distance_from_the_void_Å": 3.1, "at_the_start": {"neighbours": {"Cu": {"count": 2, "shortest_Å": 2.82, "mean_Å": 2.86}, "Pd": {"count": 10, "shortest_Å": 2.75, "mean_Å": 2.85}}, "charge_e": 0.38, "volume_Å³": 17.9, "moment_μB": 0.0, "atoms_near": "Pd -1.38 -2.29 0.66; Pd 0.27 0.99 -2.56; Pd -1.07 -0.32 2.55; Pd -2.36 -0.65 -1.31; Pd 2.52 0.00 1.27; Pd 1.70 2.21 -0.42; Cu 2.44 -0.13 -1.41; Pd 0.18 2.09 1.92; Cu 0.90 -2.00 1.88; Pd -0.07 -1.78 -2.30; Pd -2.53 1.38 0.76; Pd -0.85 2.87 -0.77"}, "host_atoms_displaced_over_1_Å_at_the_start": {"Pd": 4, "Si": 1}, "rise_in_the_cell's_pressure_on_insertion_GPa": 2.78, "estimated_change_at_a_relaxed_volume_eV": {"solution_energy": -0.21, "barrier": -0.04}, "at_the_top": {"neighbours": {"Cu": {"count": 3, "shortest_Å": 2.53, "mean_Å": 2.76}, "Pd": {"count": 9, "shortest_Å": 2.63, "mean_Å": 2.85}}, "charge_e": 0.37, "volume_Å³": 17.3, "moment_μB": 0.0, "atoms_near": "Cu 1.87 1.07 -1.34; Pd 1.02 1.07 2.17; Pd -1.47 -1.03 -1.96; Pd -0.05 -2.71 0.07; Cu -0.40 -1.16 2.46; Pd -2.47 1.16 -0.41; Pd 0.34 2.77 -0.03; Pd -2.41 -1.26 0.82; Pd 2.10 -1.51 1.49; Cu 2.37 -1.45 -1.15; Pd -0.70 1.87 -2.33; Pd 0.94 -0.55 -3.02; Pd -2.04 0.79 2.65"}, "moving_most_across_the_top": "the guest", "at_the_end": {"neighbours": {"Cu": {"count": 3, "shortest_Å": 2.74, "mean_Å": 2.8}, "Pd": {"count": 9, "shortest_Å": 2.7, "mean_Å": 2.91}, "Si": {"count": 1, "shortest_Å": 3.01, "mean_Å": 3.01}}, "charge_e": 0.42, "volume_Å³": 17.7, "moment_μB": 0.0}, "jump_Å": 2.61, "neighbours_left_behind": 7, "other_atoms_that_moved_over_1_Å": ["Pd 2.7", "Si 2.0", "Pd 1.9", "Pd 1.8", "Pd 1.7", "Pd 1.6", "Pd 1.4", "Pd 1.4", "Si 1.2", "Pd 1.2", "Pd 1.1", "Pd 1.1", "Pd 1.1", "Pd 1.0", "Pd 1.0"], "band": [[0.0, 0.0], [0.2, 0.04], [0.5, 0.27], [1.1, 0.74], [1.4], [1.7, 0.7], [1.8, 0.45], [1.9, 0.44], [2.0, 0.2], [2.4, -0.36], [2.6, -0.67]], "other_bands'_tops_eV": ["1.00", "1.55", "1.47 (unfinished)"], "moved_with_spin": false, "rise_in_the_cell's_pressure_from_start_to_top_GPa": 0.26}}, {"cell": 3, "took_the_site_of_a_host_atom": "Pd", "solution_energy_eV": {"r²SCAN": 0.1, "PBEsol": 0.12, "RPBE": 0.32}, "barrier_eV": {"r²SCAN": 0.8, "PBEsol": 0.87, "RPBE": 0.65}, "top_over_the_element_eV": {"r²SCAN": 0.9, "PBEsol": 0.99, "RPBE": 0.97}, "end_over_start_eV": {"r²SCAN": 0.31, "PBEsol": 0.44, "RPBE": 0.24}, "log10_of_the_hop's_rate_per_s": {"100 °C": {"r²SCAN": 2.1, "PBEsol": 1.1, "RPBE": 4.1, "spread": 3.0}, "400 °C": {"r²SCAN": 7.2, "PBEsol": 6.6, "RPBE": 8.3, "spread": 1.7}}, "in_r²SCAN": {"start's_distance_from_the_void_Å": 1.6, "at_the_start": {"neighbours": {"Pd": {"count": 10, "shortest_Å": 2.65, "mean_Å": 2.84}}, "charge_e": 0.43, "volume_Å³": 17.9, "moment_μB": 0.0, "atoms_near": "Pd 1.97 -1.69 -0.55; Pd -1.03 1.42 -2.00; Pd 2.49 1.10 0.11; Pd -2.26 -0.33 1.50; Pd -1.43 2.16 0.85; Pd -0.57 -2.69 0.55; Pd -2.46 -1.09 -1.10; Pd 1.25 -1.45 2.20; Pd -0.12 0.79 2.91; Pd 0.97 -0.56 -3.09; Si 2.20 0.68 2.40; Pd 0.60 3.32 -0.59"}, "host_atoms_displaced_over_1_Å_at_the_start": {"Cu": 1, "Pd": 2}, "rise_in_the_cell's_pressure_on_insertion_GPa": 2.59, "estimated_change_at_a_relaxed_volume_eV": {"solution_energy": -0.19, "barrier": -0.09}, "at_the_top": {"neighbours": {"Pd": {"count": 10, "shortest_Å": 2.57, "mean_Å": 2.89}, "Si": {"count": 1, "shortest_Å": 3.0, "mean_Å": 3.0}}, "charge_e": 0.43, "volume_Å³": 18.0, "moment_μB": 0.0, "atoms_near": "Pd 1.45 1.60 -1.40; Pd 1.31 -2.29 0.45; Pd -2.46 0.61 0.87; Pd -0.32 -1.15 2.42; Pd -1.18 1.27 -2.19; Pd 2.58 0.32 1.35; Si -2.23 -1.83 0.85; Pd 2.00 -1.19 -1.97; Pd 0.76 2.13 2.09; Pd -0.67 3.06 0.00; Pd -0.56 -1.28 -2.93; Pd -2.98 -0.92 -1.37; Pd -1.28 -3.07 -0.93"}, "moving_most_across_the_top": "the guest", "at_the_end": {"neighbours": {"Pd": {"count": 11, "shortest_Å": 2.65, "mean_Å": 2.89}, "Si": {"count": 1, "shortest_Å": 2.89, "mean_Å": 2.89}}, "charge_e": 0.43, "volume_Å³": 17.5, "moment_μB": 0.0}, "jump_Å": 3.24, "neighbours_left_behind": 5, "other_atoms_that_moved_over_1_Å": ["Pd 2.9", "Pd 2.9", "Pd 2.1", "Si 1.4", "Pd 1.1"], "band": [[0.0, 0.0], [0.2, 0.18], [0.6, 0.43], [1.1, 0.41], [1.4, 0.39], [1.6, 0.48], [2.0, 0.73], [2.6, 0.88], [3.0, 0.72], [3.1, 0.5], [3.2, 0.43]], "other_bands'_tops_eV": ["1.40 (unfinished)", "2.06 (unfinished)"], "moved_with_spin": false, "rise_in_the_cell's_pressure_from_start_to_top_GPa": 0.56}}, {"cell": 3, "took_the_site_of_a_host_atom": "Pd", "solution_energy_eV": {"r²SCAN": 0.07, "PBEsol": -0.01, "RPBE": 0.29}, "barrier_eV": {"r²SCAN": 1.0, "PBEsol": 0.97, "RPBE": 0.93}, "top_over_the_element_eV": {"r²SCAN": 1.06, "PBEsol": 0.96, "RPBE": 1.23}, "end_over_start_eV": {"r²SCAN": 0.15, "PBEsol": 0.14, "RPBE": 0.11}, "log10_of_the_hop's_rate_per_s": {"100 °C": {"r²SCAN": -0.6, "PBEsol": -0.2, "RPBE": 0.3, "spread": 0.9}, "400 °C": {"r²SCAN": 5.7, "PBEsol": 5.9, "RPBE": 6.2, "spread": 0.5}}, "in_r²SCAN": {"start's_distance_from_the_void_Å": 2.4, "at_the_start": {"neighbours": {"Cu": {"count": 1, "shortest_Å": 2.9, "mean_Å": 2.9}, "Pd": {"count": 9, "shortest_Å": 2.74, "mean_Å": 2.9}}, "charge_e": 0.42, "volume_Å³": 19.4, "moment_μB": 0.0, "atoms_near": "Pd 0.71 -1.55 -2.15; Pd -0.19 -2.73 0.29; Pd 1.88 1.97 0.43; Pd -0.68 2.73 -0.15; Pd -2.44 0.83 -1.20; Cu 2.62 0.20 -1.23; Pd -2.58 -0.88 1.00; Pd -0.13 1.66 2.40; Pd 0.76 1.39 -2.71; Pd 2.50 -2.02 0.23; Si -1.43 -0.19 3.01; Pd -2.20 -2.13 -1.51; Pd -1.36 -0.30 -3.28"}, "host_atoms_displaced_over_1_Å_at_the_start": {"Pd": 3, "Si": 2}, "rise_in_the_cell's_pressure_on_insertion_GPa": 2.59, "estimated_change_at_a_relaxed_volume_eV": {"solution_energy": -0.19, "barrier": -0.03}, "at_the_top": {"neighbours": {"Cu": {"count": 1, "shortest_Å": 3.14, "mean_Å": 3.14}, "Pd": {"count": 8, "shortest_Å": 2.65, "mean_Å": 2.75}}, "charge_e": 0.4, "volume_Å³": 18.0, "moment_μB": 0.0, "atoms_near": "Pd 1.59 -1.62 -1.36; Pd -1.92 0.81 -1.76; Pd 0.82 2.46 -0.83; Pd 0.75 -2.26 1.36; Pd 1.40 1.67 1.67; Pd -1.21 -2.25 -1.05; Pd -0.55 -0.20 2.74; Pd -1.17 2.33 1.13; Si -2.61 0.48 1.66; Cu 1.69 0.78 -2.53; Pd -2.21 -2.02 1.48; Pd -0.38 -0.91 -3.27; Pd 3.46 0.27 -0.79"}, "moving_most_across_the_top": "the guest", "at_the_end": {"neighbours": {"Pd": {"count": 10, "shortest_Å": 2.58, "mean_Å": 2.93}}, "charge_e": 0.47, "volume_Å³": 18.4, "moment_μB": 0.0}, "jump_Å": 2.94, "neighbours_left_behind": 5, "other_atoms_that_moved_over_1_Å": ["Pd 2.6", "Si 2.1", "Si 1.9", "Si 1.8", "Pd 1.6", "Pd 1.4", "Pd 1.3", "Pd 1.1", "Si 1.1", "Si 1.1", "Cu 1.1", "Pd 1.0", "Pd 1.0"], "band": [[0.0, 0.0], [0.6, 0.28], [1.1, 0.54], [1.4, 0.7], [1.5, 1.0], [1.8, 1.06], [2.1, 1.05], [2.6, 0.86], [2.9, 0.68], [3.0, 0.41], [2.9, 0.2]], "other_bands'_tops_eV": ["1.38 (unfinished)"], "moved_with_spin": false, "rise_in_the_cell's_pressure_from_start_to_top_GPa": 0.2}}], "run_times": ["a search for paths on the learned potential PET-MAD-S 1.6 (101 atoms): 2,695 s on 16 vCPUs (Intel Xeon).", "r²SCAN relaxations and elastic bands in our DFT code, for a guest in a void, 14 runs (101 atoms): 30 to 124 s each on one H200.", "searches for saddles and their ends with the learned potential PET-MAD, and not DFT, 7 runs (101 atoms): 1,674 to 3,407 s each on 16 vCPUs (AMD EPYC, Intel Xeon).", "a search for paths on the learned potential PET-MAD-S 1.6, 2 runs (101 atoms): 1,457 to 1,739 s each on 4 vCPUs (Intel Xeon).", "searches for lower electronic states, and single points in r²SCAN, PBEsol and RPBE, in our DFT code, 6 runs (101 atoms): 78 to 95 s each on one H200.", "r²SCAN relaxation of an element's crystal in our DFT code (2 atoms): 10 s on 8 vCPUs (AMD EPYC).", "PBEsol relaxation of an element's crystal in our DFT code (2 atoms): 9 s on 8 vCPUs (AMD EPYC).", "RPBE relaxation of an element's crystal in our DFT code (2 atoms): 9 s on 8 vCPUs (AMD EPYC).", "searches for lower electronic states, and single points in r²SCAN, PBEsol and RPBE, in our DFT code, 3 runs (100 atoms): 29 to 38 s each on one H100."]}